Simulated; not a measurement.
{"formula": "Nb3Fe8Ir", "space_group": "P3m1", "property": "plasma frequency and Fermi velocity", "method": {"name": "r²SCAN", "program": "The DFT code and BoltzTraP2 26.3.1", "known_error": "In our tests on 28 metals, its plasma frequencies missed the measured ones by 13% in the median and were mostly too high, most of all in the magnets Fe and FeSn, at 1.7 and 2.6 times the measured."}, "notes": ["BoltzTraP2 interpolated the bands from 1117 irreducible k-points. The sums over the Fermi surface are at 300 K, without spin–orbit coupling. The plasma frequency is Drude's, unscreened. All electrons are taken to have one mean free path λ, which isn't calculated. Correlations that make electrons heavier are left out.", "These are the figures of the magnetic order that is given, and can change much with that order.", "The remaining notes are on the crystal's structure and ground state.", "r²SCAN puts the magnetic metals Cr, Fe and Co too low in energy beside many of their compounds, so one that has been made can seem unstable, most of all where that element is among its competing phases.", "r²SCAN can give a metal moments that are too large, or that the real one lacks, and can choose the wrong order."], "caution": "The crystal's structure or ground state is in some doubt; see the notes after the results.", "structure": {"cell": {"a": 4.837, "c": 7.9}, "sites": [["Nb", "1a", 0, 0, 0], ["Nb", "1a", 0, 0, 0.3917], ["Nb", "1b", "1/3", "2/3", 0.5354], ["Fe", "1c", "2/3", "1/3", 0.452], ["Fe", "1c", "2/3", "1/3", 0.9533], ["Fe", "3d", 0.497, 0.503, 0.2038], ["Fe", "3d", 0.835, 0.165, 0.7039], ["Ir", "1b", "1/3", "2/3", 0.9035]], "relaxed_in": "r²SCAN", "starting_structure": "a calculated one from the Alexandria database"}, "values": {"plasma_frequency_eV": 2.07, "rms_fermi_velocity_1e5_m_per_s": 1.43, "resistivity_times_mean_free_path_1e-16_ohm_m2": 18.3, "lowest_plasma_frequency_eV": 1.76, "highest_plasma_frequency_eV": 2.21, "resistivity_times_mean_free_path_along_best_axis_1e-16_ohm_m2": 16.5, "resistivity_times_mean_free_path_along_worst_axis_1e-16_ohm_m2": 23.5, "spin_polarisation_of_current_percent": 14}, "ground_state": {"method": "r²SCAN", "program": "dft", "energy_above_hull_meV_per_atom": 94, "magnetic_order": "ferrimagnetic"}, "notes_on_the_results": {"notes": ["The plasma frequency is 2.21 eV in the ab plane and 1.76 along c, with a root mean square of 2.07.", "The resistivity times λ is 16.5 × 10⁻¹⁶ Ω m² in the ab plane and 23.5 along c, with a harmonic mean of 18.3.", "The mean plasma frequency is 1.56 eV for the majority spin and 1.36 eV for the minority spin, which add in squares. In these sums the two spins have 0.60 and 0.47 states per eV and atom, with root-mean-square velocities of 1.44 and 1.41 × 10⁵ m/s. With one relaxation time, the current's spin polarisation is 14%, in favour of the majority spin.", "The remaining notes are on the crystal's structure and ground state.", "Another structure of this formula, one from OQMD in space group R3m, lies 11 meV per atom below the crystal."]}, "run_times": {"this_property": ["r²SCAN single point with band energies, 11 runs (12 atoms, 800 k-points, spin-polarised): from 32 s (bands at 69 k-points) to 93 s (bands at 279 k-points) on 16 vCPUs, summing to 11 min.", "BoltzTraP2, band interpolation and Boltzmann transport, 4 runs (12 atoms): from 6 s (18 bands, 69 irreducible k-points) to 12 s (18 bands, 1,117 irreducible k-points) on 4 vCPUs (Intel Xeon), summing to 31 s.", "Together these used 3.0 vCPU-hours."]}}